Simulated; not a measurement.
{"formula": "CuZn2SbSe4", "space_group": "I-42m", "property": "refractive index and optical absorption", "method": {"name": "r²SCAN+rVV10 by independent particles, moved to HSE06's gap, without excitons, local fields, phonons or spin–orbit coupling", "program": "dft", "known_error": "In our tests on 54 crystals with direct gaps over 1.2 eV, it missed the refractive index measured below the gap by 3% on average, while Abbe numbers were about a quarter too high, and absorption near the edge was often only half the measured."}, "notes": ["Local fields, which are strong in a molecule or a molecular ion, would lower the index most along its bonds, and can halve the birefringence. If p, d or f levels of Sb form a band edge, spin–orbit coupling mixes them, which can brighten a weak or forbidden transition, though not one that parity forbids.", "The onsets share the error of HSE06's gap. In our tests on 80 compounds of Cu or Ag, HSE06 missed the measured gap by 0.35 eV on average, and was usually too narrow.", "Coordinates of k are in the reciprocal axes of the conventional cell.", "The remaining notes are on the crystal's structure and ground state.", "r²SCAN+rVV10 puts Cu's and Ag's filled d levels too high, so such a compound's gap is typically 0.6 to 1.1 eV too narrow, and can close."], "caution": "Some of these results are doubtful; see the notes after them.", "values": {"refractive_index_at_long_wavelengths": 3.16, "electronic_permittivity": 9.96, "refractive_index_at_589_nm": 3.28, "refractive_index_at_589_nm_by_polarisation": {"across c": 3.37, "along c": 3.21}, "birefringence_at_long_wavelengths": 0.195, "birefringence_at_589_nm": 0.167, "abbe_number": null, "onset_of_direct_absorption_at_1_per_μm_eV": 1.69, "onset_above_band_gap_eV": 0.73, "onset_of_direct_absorption_at_10_per_μm_eV": 1.77, "direct_absorption_at_589_nm_per_μm": 36, "efficiency_of_an_ideal_solar_cell_0.5_μm_thick_by_direct_absorption_percent": 13.9}, "structure": {"cell": {"a": 5.808, "c": 11.644}, "sites": [["Cu", "2a", 0, 0, 0], ["Zn", "4d", 0, 0.5, 0.25], ["Sb", "2b", 0, 0, 0.5], ["Se", "8i", 0.2212, 0.2212, 0.1343]], "relaxed_in": "r²SCAN+rVV10", "starting_structure": "a calculated one from the Alexandria database"}, "ground_state": {"method": "r²SCAN+rVV10", "program": "dft", "energy_above_hull_meV_per_atom": 135, "magnetic_order": "none"}, "notes_on_the_results": {"notes": ["Every transition is moved up by 0.45 eV, which makes the least direct gap 1.65 eV, as in HSE06. The band gap in HSE06 is 0.96 eV, and without phonons nothing is absorbed between the two.", "The transition across r²SCAN+rVV10's least direct gap, at a point near k = (0, 0, 0.55), is weak: its Kane energy 2|p|²/m is 0.31 eV, as a mean over polarisations (0.00 across c and 0.93 along c). The first transition at that point whose mean Kane energy is 1 eV or more lies 0.42 eV higher.", "The polarisations' onsets lie close together: their spread, from where one reaches 1 per μm to where all do, is 0.04 eV.", "Up to 9 eV, the mean ε₂, smoothed by 0.1 eV, has peaks of 12 at 2.0 eV, 10 at 2.8 eV and 12 at 5.7 eV.", "Light of 589 nm lies above the direct gap, so the index there is the real part of a complex one, which we haven't tested and which can change fast with the wavelength. The mean index doesn't rise from 656 nm to 486, where it is 4.70 and 3.27, so it has no Abbe number.", "Sunlight (AM1.5G) offers 50.4 mA/cm² above the band gap of 0.96 eV, of which a film 500 nm thick on a mirror, with no reflection at its front, absorbs 23.1 by direct transitions. With only the radiative loss of a perfect absorber with that gap, a film's efficiency would be 13.9%. With so indirect a gap a real film also absorbs with a phonon's help, as silicon does, and could be far more efficient.", "Spin–orbit coupling, which is left out, narrows the least direct gap by 0.15 eV, and may move the onsets by as much."]}, "run_times": {"this_property": ["HSE06 single point with band energies (8 atoms, 75 k-points, bands at 7 k-points): 24 s on 16 vCPUs (AMD EPYC).", "HSE06 single point (8 atoms, 75 k-points): 17 s on 16 vCPUs (AMD EPYC).", "r²SCAN+rVV10 single point with independent-particle optics (8 atoms, 200 k-points, 100-point k-mesh for the optics, 98 bands, k·p interpolation between the k-points): 40 s on 4 vCPUs (AMD EPYC).", "r²SCAN+rVV10 single point with independent-particle optics (8 atoms, 200 k-points, 1 k-point for the optics, 13 empty bands): 36 s on 4 vCPUs (AMD EPYC).", "Together these used 16 vCPU-minutes."]}}